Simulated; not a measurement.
{"formula": "In2TiO5", "space_group": "Pnma", "property": "point defect", "of": {"defect": "interstitial In"}, "method": {"name": "r²SCAN supercell at one k-point, searched from several starting structures in PBEsol, relaxed in VASP, given its energies by single points in our DFT code, corrected for its size, and set against HSE06's band edges", "program": "VASP 6.6.1 for the supercells' structures, with our DFT code for their energies, our DFT code for the band edges and the permittivity, and pydefect 0.10.1 for the correction", "known_error": "This sort of defect wasn't checked systematically, but donors' levels deeper than 0.1 eV were 0.4 eV from measured ones on average, and anion vacancies' 0.6 eV; formation energies were 0.5 eV off for Schottky and Frenkel pairs, nearly all in halides, and a like calculation of neutral oxygen vacancies was 0.8 eV off. All those tests but the oxygen vacancies' had VASP's energies for the supercells, and not our DFT code's. The cells weren't relaxed again in our DFT code, which would usually change the energies only slightly."}, "notes": ["Charges from +3 to +1 were calculated, in a supercell of 128 atoms whose images lie 10.1 Å apart. There, at one mean-value k-point, away from Γ, VASP relaxed eight defect structures with PBEsol, and then, with r²SCAN, the best at each charge that the defect held. A relaxation stops, often at its first step in the second functional, once it is predicted to gain under 4 meV more in the first or 8 meV in the second, and that gain is counted. One that runs out of steps may have up to 50 meV left. The size correction (after Kumagai and Oba) uses a static permittivity of 18 to 28 by axis.", "Only its likeliest places were calculated, so a lower one may have been missed. Only the nearest neighbours are listed, so longer bonds may be left out. In such a compound of Ti, HSE06's gap may be too wide as well as too narrow, and the levels' depths err with it. The edges' error also passes into the formation energies of charged states, and of those with a shallow or localised carrier.", "The remaining notes are on the crystal's structure and ground state.", "The gap in r²SCAN is typically 20 to 30% too narrow, by our tests."], "caution": "Some of these results are doubtful; see the notes after them.", "structure": {"cell": {"a": 7.277, "b": 3.5, "c": 14.955}, "sites": [["In", "4c", 0.0999, 0.25, 0.0835], ["In", "4c", 0.1725, 0.25, 0.7395], ["Ti", "4c", 0.1088, 0.25, 0.4222], ["O", "4c", 0.2411, 0.25, 0.3195], ["O", "4c", 0.3464, 0.25, 0.4957], ["O", "4c", 0.3714, 0.25, 0.1487], ["O", "4c", 0.4264, 0.25, 0.9545], ["O", "4c", 0.4391, 0.25, 0.6756]], "relaxed_in": "r²SCAN", "starting_structure": "a calculated one from the Materials Project"}, "values": {"host_band_gap_eV": 3.69, "stable_charges": [3, 1], "further_charges_may_be_stable": true, "transition_levels": [{"charges": "+3/+1", "above_valence_band_eV": 3.52, "below_conduction_band_eV": 0.17}], "formation_energy_with_fermi_level_at_valence_band_top_eV": {"+3": -5.98, "+1": 1.06}, "formation_energy_with_fermi_level_in_mid_gap_eV": -0.44, "growth_for_these_energies": {"favours_the_defect": "most", "chemical_potentials_from_elements_at_0_K_eV": {"In": -0.03}, "in_equilibrium_with": ["solid TiO₂ from the Materials Project", "solid InO from Alexandria"]}, "opposite_growth": {"chemical_potentials_from_elements_at_0_K_eV": {"In": -2.98}, "in_equilibrium_with": ["O₂ gas at 1000 K and 1 bar", "solid TiO₂ from the Materials Project"], "adds_to_formation_energy_eV": 2.95}}, "ground_state": {"method": "r²SCAN", "program": "our DFT code", "energy_above_hull_meV_per_atom": 0, "magnetic_order": "none"}, "notes_on_the_results": {"notes": ["Aligned by the mean electrostatic potential, HSE06's valence-band top lies 0.70 eV below r²SCAN's, and its conduction-band bottom 0.25 eV above r²SCAN's, whose gap is 2.74 eV with the supercell's settings. Unless it is said below, a deep level stays put while those edges move, so its depth changes by that edge's shift.", "The formation energies and levels are from single points in our DFT code with r²SCAN, at the same k-point, on the structures that VASP relaxed: the perfect cell's and the defect's at charges of +3, +2 and +1, and also as the trapped electron distorts it. The elements' energies are our DFT code's too, as the chemical potentials are. The structures, the spins, the orbitals that decide which states count and the band masses are VASP's. So are r²SCAN's own gap and band edges above.", "The level (+3/+1) takes more than one electron at once, but there the charge +2 lies 0.10 eV higher by a hydrogen-like estimate, so near that a negative U isn't shown.", "At a charge of +3, it has 7 O at 2.06 to 2.40 Å. At a charge of +1, it has 5 O at 2.16 to 2.45 Å and 1 In at 2.54 Å, and one In atom has moved 0.8 Å away from it.", "From its element at 0 K, whatever else that would form, it costs 0.03 eV less.", "No run was made at a negative charge, since the search stops where PBEsol shows no level of the defect's own for more electrons, so such a state isn't ruled out.", "No charge more negative than +1 was calculated. The defect may rearrange again to take more carriers, so which of those are stable isn't known.", "These numbers aren't settled, and are only for information. With the Fermi level at the valence-band top, the formation energy came out at 4.75 eV at a charge of 0. Counted from the valence-band top, the runs put the level (+1/0) at 3.68 eV.", "O₂ is taken as no richer than at 1000 K and 1 bar, and all else is at 0 K. With the Fermi level less than 1.99 eV above the valence-band top its energy is below zero, so it would form until it had pushed the Fermi level back."]}, "run_times": {"this_property": ["Our DFT code, r²SCAN single point, 6 runs: from 18 s (32 atoms, 30 k-points) to 2.7 min (128 atoms, 1 k-point) on 4 vCPUs, summing to 8.7 min.", "Our DFT code, HSE06 single point with band energies (32 atoms, 30 k-points, bands at 3 k-points): 3.9 min on 16 vCPUs (AMD EPYC).", "Our DFT code, r²SCAN single point with band energies (32 atoms, 64 k-points, bands at 4 k-points): 13 s on 16 vCPUs (AMD EPYC).", "Our DFT code, r²SCAN single point with band energies (32 atoms, 64 k-points, bands at 14 k-points): 58 s on 4 vCPUs (Intel Xeon).", "Our DFT code, r²SCAN DFPT Γ-point phonons, permittivity and Born charges with their ground state (32 atoms, 42 k-points, further k-points of its own for the field's response): 1.8 min on 16 vCPUs (AMD EPYC).", "pydefect, finite-size charge corrections, 18 runs: 2 to 6 s each on 4 vCPUs, summing to 48 s.", "Its runs, timed or not, include those on the perfect crystal, and any on an element, but not those behind its hull of competing phases."]}}